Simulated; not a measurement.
{"fragment": "Si(CH3)(OCH(CH2N(CH3)2)(CH3))", "formula": "SiC6H15NO", "face": "Cu(111)", "about": "Part of a network of reactions for the thermal atomic layer deposition of Cu on itself. The slab was cut from the crystal at rev-vdW-DF2's lattice (a = 3.608 Å), and is 6.2 Å thick, with its lowest 50% of atoms held. In rev-vdW-DF2's tests of this slab with Cl, CO and an adatom, a finer k-mesh than the energies' moved an energy of adsorption by up to 0.02 eV (1.4%), a wider cell (where the site was the same) by 0.03 eV (2.2%), and more held layers by 0.04 eV (3.0%), where the percentages are of those energies' mean size.", "method": "Plane-wave PAW DFT. rev-vdW-DF2 made the structures and vibrations, from starts that learned potentials proposed, and r²SCAN+rVV10, optB88-vdW and RPBE are single points on those structures. optB88-vdW is close kin to rev-vdW-DF2, so their agreement shows little, and RPBE has no dispersion, so it binds large fragments too weakly. A star marks what is adsorbed. Each fragment is alone in its cell on a clean face, where a film that grows is crowded and rough. Energies are electronic, with no zero-point energy unless they say so. The slab is Cu64, with its lowest 32 atoms held, in a cell of 0.90 nm² by 25 Å, with a dipole correction. Its k-mesh is 2×2 shifted for structures and 4×4 shifted for energies, which are extrapolated from a Gaussian smearing of 0.2 eV. Each energy had a search for lower electronic states. rev-vdW-DF2's also tested for a magnet, and the other methods have spin only where it found one. Free molecules and solids were relaxed in rev-vdW-DF2 too, in cells and meshes of their own, and each method has one cutoff for them and the slab. Atoms count as bonded within 1.22 times the sum of their covalent radii plus 0.1 Å, and hollows of different stacking aren't told apart. Wavenumbers are with the slab held still, so by the reduced mass the stretch of a bond to one of its atoms is too low, by up to about half where that atom is much the lighter.", "search": "The learned potential PET-MAD relaxed 112 starts, which were made by docking it at random sites. It then tried 96 changes to the lowest. Another learned potential relaxed 144 more starts. DFT relaxed 5 of the proposed structures.", "known_errors": ["Against 9 binding energies of H, O and small molecules on Ru, Rh and Ir, derived from measurements, the mean absolute error was 0.33 eV (29% of the mean size) in rev-vdW-DF2, 0.49 (43%) in r²SCAN+rVV10, 0.33 (29%) in optB88-vdW and 0.29 (25%) in RPBE. In rev-vdW-DF2, all of them were too strong. RPBE's error is mostly that of NH₃ and two alkanes, which it binds too weakly or not at all. In rev-vdW-DF2, 7 differences between them of over 0.2 eV (0.61 on average) were 25% off, and 100% had the right sign. So rev-vdW-DF2 missed our pass mark (0.2 eV and 25%, with differences under 50% off and 85% right in sign). Trends between faces are barely tested. No measured case had a halogen, a precursor or a large ligand, or was on Mo or a compound.", "A random 75 early fragments were searched again, about three times as hard and from another seed. In rev-vdW-DF2 that found a state over 0.1 eV lower (3% of a mean formation energy) in 6 of them, by at most 0.8 eV. The larger ones among them had had about 50 to 65 starts on PET-MAD, where later ones have 112."], "first_starts_that_became_something_else_on_PET-MAD": {"cyclo[CH(CH3)CH2N(CH3)2Si(CH3)O]*": 8}, "formation_energy_eV": {"reaction": "6 CH4(g) + SiH4(g) + H2O(g) + NH3(g) → Si(CH3)(OCH(CH2N(CH3)2)(CH3))* + 9 H2(g)", "rev-vdW-DF2": 2.98, "r²SCAN+rVV10": 3.2, "optB88-vdW": 2.81, "RPBE": 6.16, "range": "3.35 eV, 88% of their mean size (0.39 eV without RPBE)", "signs": "agree"}, "in_rev-vdW-DF2": {"bonded": "Si to 3 Cu", "bonds_to_the_slab_Å": {"Si5–Cu(s)": [2.33, 2.37, 2.61]}, "own_bonds_Å": {"C1–Si5": 1.89, "Si5–O6": 1.68, "O6–C7": 1.42, "C7–C9": 1.52, "C7–C13": 1.52, "C13–N16": 1.48, "N16–C17": 1.48, "N16–C21": 1.48}, "bader_charge_e": 0.22, "bader_charges_e": {"C1": -0.7, "Si5": 1.63, "O6": -1.33, "C7": 0.51, "C9": 0.02, "C13": 0.31, "N16": -0.92, "C17": 0.29, "C21": 0.3}, "work_function_eV": {"clean": 5.02, "with_it": 3.83}, "d_band_centre_of_the_bonded_atoms_when_clean_eV": -2.44, "largest_move_of_a_slab_atom_Å": 0.26, "wavenumbers_cm-1": "50 53 69 85 93 101 134 153 164 169 177 194 213 233 255 289 316 340 349 424 445 494 530 669 685 704 782 823 876 909 957 990 1009 1049 1075 1093 1123 1147 1162 1210 1217 1227 1261 1305 1349 1362 1380 1383 1390 1399 1413 1419 1425 1432 1435 1438 1443 2661 2849 2858 2870 2927 2938 2958 2962 2980 2999 3000 3011 3013 3026 3073", "poses_and_their_eV_above_it_on_the_structures_mesh": [["Si to 3 Cu", 0.0], ["Si to 3 Cu; N to 1 Cu", 0.0], ["Si to 3 Cu", 0.04], ["Si to 3 Cu", 0.19], ["Si to 3 Cu", 0.23]], "structure_Å": "C1 0.00 0.00 3.14; H2 -0.09 -0.96 2.61; H3 0.92 0.00 3.74; H4 -0.86 0.11 3.83; Si5 0.02 1.47 1.95; O6 -0.17 2.65 3.12; C7 -0.15 4.06 2.94; H8 -0.01 4.29 1.85; C9 1.03 4.65 3.69; H10 1.10 5.73 3.51; H11 1.96 4.18 3.33; H12 0.94 4.47 4.77; C13 -1.46 4.72 3.36; H14 -1.61 4.59 4.45; H15 -1.32 5.80 3.17; N16 -2.70 4.33 2.65; C17 -3.71 5.36 2.96; H18 -3.39 6.33 2.55; H19 -3.86 5.45 4.05; H20 -4.67 5.08 2.49; C21 -3.22 3.04 3.15; H22 -2.53 2.22 2.92; H23 -4.18 2.83 2.66; H24 -3.37 3.09 4.25; Cu(s) -0.02 -0.23 -0.03; Cu(s) -1.29 1.96 0.04; Cu(s) 1.30 1.99 0.07"}, "run_times": ["a search for a fragment's poses with the learned potential PET-MAD (88 atoms): 739 s on 16 vCPUs (Intel Xeon).", "relaxations with a learned potential, and not DFT (88 atoms): 18 s on one shared H100.", "rev-vdW-DF2 relaxation of a slab, 6 runs (64 to 88 atoms): 33 to 338 s each on 16 vCPUs (AMD EPYC, Intel Xeon).", "rev-vdW-DF2 single point on a slab, with a search for lower electronic states, 4 runs (64 to 88 atoms): 22 to 857 s each on 16 vCPUs (AMD EPYC).", "r²SCAN+rVV10 single point on a slab, with a search for lower electronic states, 2 runs (64 to 88 atoms): 210 to 290 s each on 16 vCPUs (AMD EPYC).", "optB88-vdW single point on a slab, with a search for lower electronic states, 2 runs (64 to 88 atoms): 66 to 73 s each on 16 vCPUs (AMD EPYC, Intel Xeon).", "RPBE single point on a slab, with a search for lower electronic states, 2 runs (64 to 88 atoms): 50 to 148 s each on 16 vCPUs (AMD EPYC).", "rev-vdW-DF2 force constants of an adsorbate by finite differences in the DFT code, 4 runs (88 atoms): 692 to 1,593 s each on 16 vCPUs (AMD EPYC, Intel Xeon)."]}